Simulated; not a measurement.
{"formula": "AmS2", "space_group": "P2_1/c", "property": "relaxed structure and formation energy", "method": {"name": "r²SCAN", "program": "dft", "known_error": "On compounds of Pa to Cm in our tests, with or without rVV10, it missed over 50 measured formation enthalpies by 0.07 to 0.08 eV per atom and 147 volumes by 2.2% on average."}, "notes": ["DFT took every step of the relaxation. No distortion of lower symmetry was looked for, except any that an order of spins or orbitals brings, so the crystal may be unstable against one.", "The values with spin–orbit coupling rest on a further run, with no atom moved and the spins started along c. All the others leave it out. With Pa to Cm we haven't tested the coupling's effect on the formation energy against measurement, and it can differ much between functionals and between programs.", "The hull is built from a list of measured and predicted phases of these elements, in the same method. Most of those were relaxed by a learned potential and then loosely by DFT, which in a few left the potential's cell as it was.", "In our tests the cohesive energies of Th to Cm missed by up to 1 eV per atom.", "The density takes Am's mass number as 243.", "The states at the Fermi level are averaged over about 0.1 eV.", "A label such as S1 counts that element's sites, in the structure's order.", "Nearly all the compounds of Am from which the hull is built are copies of like elements' compounds, so a missing competing phase is likelier than usual.", "A partly filled 5f shell has several states in r²SCAN, and a calculation can end in one that is up to 0.1 eV per atom above the lowest, with another gap and another ranking of the magnetic orders. In our tests against measurement, r²SCAN bound trivalent americium too weakly, by about 0.8 eV for each Am atom, and tetravalent by 0.4. So it can make americium divalent where it really isn't.", "The moments on americium are the spins alone, without the orbital moment. In trivalent americium, the usual kind, the orbital moment cancels the spin, so americium may really have no moment.", "Americium has no stable isotope, so this crystal is radioactive.", "r²SCAN puts the filled 5f levels of americium too high and the empty ones too low, which can close a gap, and then makes its magnetic order unreliable.", "r²SCAN can give a metal moments that are too large, or that the real one lacks, and can choose the wrong order."], "caution": "Some of these results are doubtful; see the notes after them.", "values": {"formation_energy_eV_per_atom": -1.676, "energy_above_hull_meV_per_atom": 2, "cohesive_energy_eV_per_atom": 4.41, "band_gap_eV": 0.0, "states_at_fermi_level_per_eV_per_atom": 0.89, "unenhanced_sommerfeld_coefficient_mJ_per_K2_per_mol_of_atoms": 2.09, "density_g_per_cm3": 7.98, "volume_Å3_per_atom": 21.3, "magnetic_order": "ferromagnetic", "kind_of_order_is_decided_in_this_method": true, "net_moment_μB_per_formula_unit": 6.0, "formation_energy_with_spin_orbit_eV_per_atom": -1.72, "band_gap_with_spin_orbit_eV": 0.0, "states_at_fermi_level_with_spin_orbit_per_eV_per_atom": 1.04, "dimensions_of_bonding": 3, "is_polar": false, "nearest_neighbours_Å": {"S–S": 2.11, "Am–S": 2.82}, "neighbours": {"Am": "9 S at 2.82 to 3.19 Å", "S1": "5 Am at 2.82 to 3.06 Å", "S2": "1 S at 2.11 Å and 4 Am at 2.86 to 3.19 Å"}, "shortest_distances_of_other_pairs_Å": {"Am–Am": 3.99}, "lowest_mixture_of_other_formulas": [{"formula": "Am10S19", "space_group": "P4_2/n", "share_of_atoms": 0.967, "formation_energy_eV_per_atom": -1.735, "structure_is_by_analogy": true}, {"formula": "S", "share_of_atoms": 0.033}], "energy_above_that_mixture_meV_per_atom": 2}, "structure": {"cell": {"a": 8.027, "b": 3.998, "c": 7.966, "beta": 90.23}, "sites": [["Am", "4e", 0.2171, 0.2208, 0.3658], ["S", "4e", 0.1372, 0.7342, 0.123], ["S", "4e", 0.4973, 0.6577, 0.394]], "relaxed_in": "r²SCAN", "before_relaxation": {"source": "a guess, made by putting other elements into another crystal's structure, with its cell estimated from like compounds, by learned potentials and a fit to DFT's volumes", "space_group": "P2_1/c", "cell": {"a": 8.045, "b": 4.003, "c": 7.998, "beta": 90.26}, "sites": [["Am", "4e", 0.2243, 0.211, 0.3707], ["S", "4e", 0.1323, 0.7387, 0.1256], ["S", "4e", 0.497, 0.6561, 0.3918]]}}, "notes_on_the_results": {"notes": ["Through its 9 S, Am shares faces with 4 Am, edges with 8 Am, and corners with 4 Am.", "The formation energy is relative to distorted double hcp Am (antiferromagnetic in r²SCAN, unlike the real metal) and orthorhombic S₈.", "Another structure of this formula, one built by analogy with a form of LaS₂, in space group Pnma, lies 1 meV per atom above the crystal, which counts as a tie, and has nearly the same volume.", "The relaxed crystal is itself among the listed phases, one built by analogy with a form of SmS₂."]}, "run_times": {"relaxation_and_ground_state": ["r²SCAN single point (12 atoms, 40 k-points, spin-polarised): 47 s on 4 vCPUs (Intel Xeon).", "r²SCAN single point, 19 runs (spin-polarised): from 24 s (12 atoms, 192 k-points, light settings) to 3.1 min (48 atoms, 48 k-points, light settings) on 16 vCPUs, summing to 20 min.", "r²SCAN relaxation, 2 runs (spin-polarised): 2.5 min (24 atoms, 84 k-points, 5 steps) and 3.6 min (12 atoms, 168 k-points, 8 steps) on 16 vCPUs (Intel Xeon).", "r²SCAN single point with band energies, 4 runs (12 atoms, 336 k-points, spin-polarised): from 49 s (bands at 52 k-points) to 2.0 min (bands at 242 k-points) on 16 vCPUs, summing to 5.8 min.", "r²SCAN single point with density of states (12 atoms, 72 k-points, 576-point k-mesh for the density of states, spin-polarised): 30 s on 16 vCPUs (Intel Xeon).", "r²SCAN+SOC single point with density of states (12 atoms, 72 k-points, 576-point k-mesh for the density of states): 4.6 min on 16 vCPUs (Intel Xeon).", "Together these used 10 vCPU-hours."]}}